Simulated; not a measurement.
{"material": "amorphous SiO₂/largely crystalline HfO₂ with an oxide layer of 75% Sr and 25% La", "family": "dipole layers between amorphous silica and largely crystalline hafnia", "design": {"dopant": "La", "codopant": "Sr", "share": 75}, "added_cations_1e14_per_cm2": {"La": 1.81, "Sr": 5.44}, "method": "Learned potentials made this structure. NEP89 quenched the two films, and PET-MAD relaxed them, and then, with every mass set to 25 u, melted the middle of the stack at 5000 K, held it at 3200 K for 4.5 ps, cooled it to 1400 K in 9 ps and then to 100 K, and relaxed it. r²SCAN at 500 eV (PAW, Γ point, dipole correction) then relaxed it for up to 12 steps, towards 0.12 eV/Å. Atoms tagged 0 stayed where the potentials put them, and those tagged 2 moved as one body. The undoped stacks' and crystalline oxides' values were calculated beforehand in the DFT code, with the same PAW files. A threshold shift is the vacuum step of a blank, which is the same stack with a layer of HfO₂, less this stack's.", "check_against_measurements": "This method missed its check: for six elements, differences between mean shifts were 0.32 V off, where 0.25 was allowed and predicting no change gives 0.44. That supports a large change's direction, and not its size. The other quantities are unchecked. Measured with Sr alone, in other stacks: the most negative of five caps of unknown dose (Kirsch et al., Applied Physics Letters, 2008), whose shifts were 0.25 to 0.6 V in size (Sivasubramani et al., VLSI Symposium 2007).", "limits": "There is no silicon channel, gate metal or fixed charge, and the layer was put at the interface by hand. The potentials have no explicit long-range electrostatics. PET-MAD's energies favour large dipoles more than r²SCAN's do, so it probably exaggerates differences between layers. The slab's free faces can set its gap. The melt's height is fixed by an assumed volume for each oxide, which the added thickness mostly repeats.", "note": "This is one small glass. Its step scatters from glass to glass by 0.6 to 1.2 V, depending on the layer, so only the mean of many is a prediction. A state's shares are as the DFT code divides it among the atoms, and another division would give other shares.", "zero_of_the_shifts": "The blank only adds HfO₂ to HfO₂, which should shift nothing, yet its vacuum step lies 0.26 ± 0.05 V from that of the stack with no layer, for an unknown cause. So the zero of these shifts is unsure by about that much, and those from the blank were mostly more negative than the measured ones.", "threshold_shift_of_all_cells_V": {"mean": -1.017, "standard_error": 0.077, "cells": 128, "mean_from_the_stack_with_no_layer": -0.752}, "r2SCAN": {"vacuum_step_hafnia_less_silica_eV": -1.331, "slab_gap_eV": 3.665, "highest_filled_state_shares": {"Si": 0.02, "O": 0.94, "Hf": 0.0, "La": 0.01, "Sr": 0.03}, "lowest_empty_state_shares": {"Si": 0.0, "O": 0.4, "Hf": 0.6, "La": 0.0, "Sr": 0.0}, "threshold_shift_V": -0.087, "largest_force_left_eV_per_angstrom": 0.064, "dopants": {"La": {"effective_coordination_number": 4.49, "oxygen_bond_angstrom": 2.354, "share_of_its_oxygens_on_Si": 0.5, "share_of_its_oxygens_on_Hf": 0.6}, "Sr": {"effective_coordination_number": 5.32, "oxygen_bond_angstrom": 2.571, "share_of_its_oxygens_on_Si": 0.82, "share_of_its_oxygens_on_Hf": 0.32}}, "Si_O_Si_bridges": 39, "oxygens_on_one_Si": 18, "O_O_bonds": 0}, "structure_from_the_learned_potentials": {"cell_angstrom": [10.5, 10.5, 29.0], "elements": "Si O O Si Si Si Si O O Si Si O Si O O O O O O Si O O Si O O O O Si O Si O Si O O O O O O Si O O O Si O Si O Si Si O Si O Si Si O O Si O O O O O O O Si O Si O O O O O O O O O Hf Hf Hf O O O Hf O Hf O Hf O Hf Hf Hf O O O Hf O O Hf Hf O O Hf Hf O O O Hf O O Hf O O Hf O O O O O Hf Hf O O Hf O O Hf O O Hf Hf O O O O O O O O O O O Hf O O O O La O O O Sr Sr O Sr Sr Sr Sr O O O O La", "tags": "00011000001101010111011001100101111101110100111110001101111001001010101012121222221222212211211211212121112211121121212211221222211121121121112211111111111111111", "positions_angstrom": [[0.76, 0.581, 5.817], [4.452, 4.374, 7.983], [8.65, 3.185, 6.706], [3.525, 6.481, 16.881], [9.369, 4.637, 10.546], [4.683, 7.5, 6.517], [5.706, 1.906, 5.91], [0.191, 9.733, 6.524], [2.17, 0.05, 5.165], [8.631, 1.666, 6.117], [7.58, 7.301, 10.583], [4.555, 6.234, 10.178], [9.533, 9.768, 7.666], [1.872, 9.347, 13.41], [4.379, 6.017, 5.904], [9.252, 3.329, 11.422], [1.183, 1.844, 6.742], [5.977, 2.044, 13.323], [8.27, 5.864, 10.999], [6.166, 0.057, 15.52], [5.341, 3.475, 5.645], [5.591, 10.138, 9.363], [3.957, 5.399, 11.462], [3.704, 10.429, 7.42], [3.813, 7.754, 7.872], [5.066, 10.413, 11.883], [0.348, 5.268, 10.926], [9.352, 4.511, 7.31], [2.787, 3.875, 6.006], [0.4, 9.949, 13.168], [4.206, 8.718, 5.526], [0.738, 3.52, 15.462], [10.321, 9.749, 9.081], [1.837, 3.779, 14.308], [9.686, 3.526, 14.891], [4.931, 10.361, 14.447], [7.197, 1.58, 5.367], [6.288, 8.12, 11.264], [3.58, 3.429, 9.093], [4.807, 5.286, 12.788], [8.646, 0.603, 7.36], [3.51, 4.003, 10.638], [1.56, 3.396, 6.954], [2.054, 3.38, 8.499], [3.616, 7.317, 9.402], [8.284, 6.93, 15.245], [1.353, 6.495, 10.782], [4.844, 0.933, 13.148], [3.794, 8.628, 10.353], [7.62, 7.162, 7.665], [9.89, 1.242, 5.124], [4.726, 0.668, 8.45], [5.223, 9.312, 10.753], [3.574, 7.215, 15.488], [8.622, 8.436, 7.662], [10.149, 9.107, 10.554], [7.029, 6.94, 9.117], [3.984, 1.849, 9.336], [2.257, 6.805, 17.916], [9.582, 4.357, 8.906], [0.354, 4.46, 6.675], [0.628, 7.899, 11.021], [4.675, 0.869, 5.19], [4.265, 4.461, 6.359], [3.396, 1.613, 13.299], [3.661, 10.243, 5.794], [2.124, 6.663, 9.372], [8.454, 5.859, 7.081], [2.514, 6.167, 11.898], [5.608, 1.663, 7.527], [5.851, 1.324, 16.455], [6.298, 7.531, 6.778], [0.723, 4.923, 16.398], [6.507, 1.619, 23.874], [4.892, 8.536, 20.182], [5.069, 1.618, 22.348], [6.04, 1.544, 18.519], [10.325, 5.113, 22.344], [6.182, 10.367, 22.061], [8.952, 5.112, 23.812], [3.656, 6.873, 21.869], [10.319, 1.618, 22.345], [7.541, 1.711, 20.012], [5.067, 8.619, 22.354], [3.654, 10.371, 21.866], [7.655, 10.366, 23.446], [8.914, 3.358, 21.861], [3.48, 6.872, 19.801], [7.657, 6.866, 23.446], [7.658, 3.363, 23.444], [0.811, 8.654, 16.308], [7.231, 10.294, 18.517], [3.696, 8.623, 23.826], [0.865, 5.079, 18.481], [10.14, 6.822, 18.211], [8.907, 6.868, 21.861], [3.331, 10.403, 19.758], [8.8, 0.041, 19.748], [1.255, 8.618, 23.873], [10.035, 5.093, 20.207], [2.405, 6.868, 23.45], [8.551, 3.447, 19.674], [6.19, 3.366, 22.053], [4.675, 3.088, 18.305], [7.539, 5.244, 19.371], [3.368, 3.352, 19.804], [0.941, 3.366, 22.053], [6.513, 5.114, 23.874], [0.846, 1.69, 18.359], [1.031, 2.136, 16.335], [4.799, 5.134, 20.08], [2.406, 3.366, 23.447], [4.647, 10.391, 18.283], [2.277, 8.568, 19.81], [0.934, 6.868, 22.06], [7.62, 0.142, 14.837], [0.932, 10.369, 22.06], [8.825, 6.814, 19.742], [2.402, 10.369, 23.45], [8.948, 8.618, 23.816], [7.546, 7.747, 18.607], [5.906, 8.76, 18.28], [3.698, 1.618, 23.822], [3.663, 3.364, 21.865], [5.745, 4.772, 18.052], [6.182, 6.869, 22.062], [1.261, 5.115, 23.873], [10.319, 8.618, 22.346], [5.074, 5.115, 22.349], [10.079, 1.629, 20.117], [6.316, 5.148, 16.178], [9.865, 8.681, 20.146], [8.904, 10.368, 21.859], [7.186, 3.248, 18.03], [4.785, 1.559, 20.262], [6.508, 8.617, 23.876], [9.908, 3.476, 18.213], [3.846, 4.926, 16.911], [1.255, 1.621, 23.875], [2.239, 1.595, 19.986], [0.834, 8.725, 18.249], [2.262, 5.244, 20.007], [3.701, 5.117, 23.818], [8.948, 1.613, 23.819], [0.272, 0.932, 13.799], [8.639, 5.033, 16.313], [2.0, 10.468, 18.079], [1.958, 3.393, 18.375], [10.47, 10.3, 11.579], [5.907, 7.057, 14.496], [8.432, 1.994, 13.373], [8.667, 8.484, 10.624], [1.384, 2.574, 12.26], [2.396, 0.198, 15.333], [1.392, 7.173, 14.306], [4.393, 3.639, 14.669], [9.975, 10.381, 18.103], [6.167, 9.052, 16.264], [4.732, 6.987, 18.002], [9.873, 8.828, 13.729], [8.95, 8.993, 15.809]]}, "structure_after_r2SCAN": {"cell_angstrom": [10.5, 10.5, 29.0], "elements": "Si O O Si Si Si Si O O Si Si O Si O O O O O O Si O O Si O O O O Si O Si O Si O O O O O O Si O O O Si O Si O Si Si O Si O Si Si O O Si O O O O O O O Si O Si O O O O O O O O O Hf Hf Hf O O O Hf O Hf O Hf O Hf Hf Hf O O O Hf O O Hf Hf O O Hf Hf O O O Hf O O Hf O O Hf O O O O O Hf Hf O O Hf O O Hf O O Hf Hf O O O O O O O O O O O Hf O O O O La O O O Sr Sr O Sr Sr Sr Sr O O O O La", "tags": "00011000001101010111011001100101111101110100111110001101111001001010101012121222221222212211211211212121112211121121212211221222211121121121112211111111111111111", "positions_angstrom": [[0.76, 0.581, 5.817], [4.452, 4.374, 7.983], [8.65, 3.185, 6.706], [3.25, 6.707, 16.732], [9.317, 4.684, 10.524], [4.683, 7.5, 6.517], [5.706, 1.906, 5.91], [0.191, 9.733, 6.524], [2.17, 0.05, 5.165], [8.631, 1.666, 6.117], [7.531, 7.349, 10.582], [4.494, 6.272, 10.15], [9.533, 9.768, 7.666], [1.67, 9.43, 13.383], [4.379, 6.017, 5.904], [9.165, 3.367, 11.374], [1.183, 1.844, 6.742], [5.754, 2.18, 13.215], [8.252, 5.925, 10.994], [5.948, 0.225, 15.378], [5.341, 3.475, 5.645], [5.59, 10.13, 9.349], [3.896, 5.434, 11.428], [3.704, 10.429, 7.42], [3.813, 7.754, 7.872], [4.973, 10.471, 11.839], [0.304, 5.292, 10.906], [9.352, 4.511, 7.31], [2.787, 3.875, 6.006], [0.212, 10.047, 13.124], [4.206, 8.718, 5.526], [0.52, 3.701, 15.285], [10.325, 9.753, 9.068], [1.646, 3.94, 14.159], [9.485, 3.637, 14.682], [4.674, 10.532, 14.363], [7.197, 1.58, 5.367], [6.225, 8.153, 11.265], [3.58, 3.43, 9.09], [4.739, 5.351, 12.759], [8.646, 0.603, 7.36], [3.49, 4.028, 10.621], [1.56, 3.396, 6.954], [2.054, 3.38, 8.499], [3.553, 7.358, 9.394], [8.031, 7.024, 15.082], [1.289, 6.536, 10.758], [4.633, 1.058, 13.03], [3.732, 8.673, 10.34], [7.62, 7.162, 7.665], [9.89, 1.242, 5.124], [4.726, 0.668, 8.45], [5.165, 9.346, 10.741], [3.306, 7.412, 15.325], [8.622, 8.436, 7.662], [10.089, 9.144, 10.544], [7.011, 6.961, 9.114], [3.989, 1.853, 9.332], [1.971, 7.05, 17.742], [9.582, 4.357, 8.906], [0.354, 4.46, 6.675], [0.535, 7.919, 11.038], [4.675, 0.869, 5.19], [4.265, 4.461, 6.359], [3.173, 1.709, 13.116], [3.661, 10.243, 5.794], [2.045, 6.737, 9.345], [8.454, 5.859, 7.081], [2.462, 6.208, 11.85], [5.608, 1.663, 7.527], [5.697, 1.521, 16.297], [6.298, 7.531, 6.778], [0.446, 5.124, 16.19], [6.197, 1.866, 23.7], [4.585, 8.793, 20.015], [4.759, 1.865, 22.174], [5.773, 1.782, 18.357], [10.014, 5.36, 22.17], [5.871, 10.614, 21.887], [8.642, 5.359, 23.638], [3.345, 7.12, 21.695], [10.009, 1.865, 22.171], [7.26, 1.966, 19.84], [4.756, 8.866, 22.18], [3.343, 10.618, 21.692], [7.344, 10.614, 23.272], [8.603, 3.605, 21.687], [3.178, 7.111, 19.632], [7.347, 7.113, 23.272], [7.348, 3.61, 23.27], [0.536, 8.865, 16.18], [6.918, 10.513, 18.426], [3.386, 8.87, 23.652], [0.575, 5.319, 18.287], [9.848, 7.06, 18.036], [8.597, 7.115, 21.688], [3.054, 10.644, 19.578], [8.516, 0.288, 19.584], [0.945, 8.865, 23.699], [9.746, 5.323, 20.03], [2.094, 7.115, 23.277], [8.275, 3.692, 19.497], [5.88, 3.613, 21.879], [4.402, 3.313, 18.141], [7.246, 5.482, 19.208], [3.075, 3.6, 19.624], [0.631, 3.613, 21.879], [6.203, 5.361, 23.7], [0.566, 1.921, 18.197], [0.818, 2.348, 16.191], [4.5, 5.378, 19.912], [2.096, 3.613, 23.273], [4.353, 10.632, 18.077], [1.984, 8.804, 19.655], [0.623, 7.115, 21.886], [7.386, 0.245, 14.66], [0.621, 10.616, 21.886], [8.538, 7.046, 19.565], [2.092, 10.616, 23.276], [8.638, 8.865, 23.642], [7.253, 7.993, 18.47], [5.612, 8.994, 18.137], [3.387, 1.865, 23.648], [3.352, 3.611, 21.691], [5.463, 5.007, 17.908], [5.872, 7.116, 21.889], [0.95, 5.362, 23.699], [10.008, 8.866, 22.172], [4.763, 5.362, 22.175], [9.785, 1.887, 19.946], [6.001, 5.347, 16.026], [9.579, 8.92, 19.979], [8.594, 10.616, 21.685], [6.91, 3.492, 17.857], [4.496, 1.782, 20.09], [6.198, 8.864, 23.702], [9.614, 3.714, 18.017], [3.531, 5.148, 16.804], [0.945, 1.868, 23.701], [1.954, 1.834, 19.811], [0.542, 8.966, 18.117], [1.961, 5.497, 19.828], [3.391, 5.364, 23.644], [8.637, 1.86, 23.645], [0.057, 1.019, 13.76], [8.331, 5.072, 16.084], [1.716, 10.693, 17.924], [1.66, 3.635, 18.221], [10.372, 10.383, 11.517], [5.651, 7.213, 14.349], [8.219, 2.052, 13.218], [8.592, 8.554, 10.585], [1.166, 2.654, 12.149], [2.171, 0.326, 15.258], [1.088, 7.259, 14.233], [4.168, 3.745, 14.599], [9.681, 10.62, 17.943], [5.944, 9.232, 16.136], [4.452, 7.226, 17.837], [9.647, 8.924, 13.601], [8.676, 9.08, 15.673]]}, "run_times": ["melt and quench of 2 cells with the learned potential PET-MAD, 64 runs (161 atoms): 2,054 to 5,359 s each on 4 vCPUs (AMD EPYC, Intel Xeon).", "r²SCAN relaxation, 128 runs (161 atoms): 134 to 1,491 s each on 16 vCPUs (AMD EPYC, Intel Xeon).", "HSE06 single point, 4 runs (161 atoms): 350 to 534 s each on 16 vCPUs (AMD EPYC)."]}